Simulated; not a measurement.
{"formula": "NaCuTiS3", "space_group": "Pnma", "property": "point defect", "of": {"defect": "Ti on Cu's site"}, "method": {"name": "r²SCAN supercell at one k-point, searched from several starting structures in PBEsol, corrected for its size, and set against HSE06's band edges", "program": "VASP 6.6.1, with our DFT code for the band edges and the permittivity, and pydefect 0.10.1 for the correction"}, "notes": ["Each charge's spin was chosen at a k-point that splits degenerate levels, and in PBEsol unless another came close there, so a higher one may be the true one. Only the nearest neighbours are listed, so longer bonds may be left out.", "The remaining notes are on the crystal's structure and ground state.", "r²SCAN puts Cu's and Ag's filled d levels too high, so such a compound's gap is typically 0.6 to 1.1 eV too narrow, and can close."], "caution": "Some of these results are doubtful; see the notes after them.", "values": {"host_band_gap_eV": 0.96, "stable_charges": null, "transition_levels": [{"charges": "+1/0", "above_valence_band_eV": null, "below_conduction_band_eV": null}], "formation_energy_with_fermi_level_at_valence_band_top_eV": {"+1": 0.08, "0": null}, "formation_energy_with_fermi_level_in_mid_gap_eV": 0.56, "growth_for_these_energies": {"favours_the_defect": "most", "chemical_potentials_from_elements_at_0_K_eV": {"Ti": -2.7, "Cu": 0.0}, "in_equilibrium_with": ["elemental Cu", "solid Na₂Ti₃S₆ from Alexandria"]}, "opposite_growth": {"chemical_potentials_from_elements_at_0_K_eV": {"Ti": -4.56, "Cu": -0.41}, "in_equilibrium_with": ["solid Na₂TiS₃ (structure by analogy)", "solid CuS from our own calculations"], "adds_to_formation_energy_eV": 1.45}, "unpaired_electrons": {"+1": 2}}, "structure": {"cell": {"a": 12.886, "b": 3.572, "c": 9.587}, "sites": [["Na", "4c", 0.234, 0.25, 0.0421], ["Cu", "4c", 0.4885, 0.25, 0.5947], ["Ti", "4c", 0.0116, 0.25, 0.3258], ["S", "4c", 0.0948, 0.25, 0.5653], ["S", "4c", 0.3665, 0.25, 0.761], ["S", "4c", 0.401, 0.25, 0.3728]], "relaxed_in": "r²SCAN", "starting_structure": "a calculated one from the Materials Project"}, "ground_state": {"method": "r²SCAN", "program": "our DFT code", "energy_above_hull_meV_per_atom": 0, "magnetic_order": "none"}, "notes_on_the_results": {"notes": ["Charges from +3 to +1 were calculated, in a supercell of 72 atoms whose images lie 9.6 Å apart. There, at one mean-value k-point, away from Γ, VASP relaxed eleven defect structures with PBEsol, and then, with r²SCAN, the best at each charge that the defect held. A relaxation stops, often at its first step in the second functional, once it is predicted to gain under 4 meV more in the first or 8 meV in the second, and that gain is counted. One that runs out of steps may have up to 50 meV left. The size correction (after Kumagai and Oba) uses a static permittivity of 10 to 74 by axis, from our DFT code's perturbation theory with r²SCAN. That functional gives this crystal a direct gap of only 0.29 eV, so the permittivity is a rough one, from a coarse k-mesh that avoids the points of high symmetry.", "Aligned by the mean electrostatic potential, HSE06's valence-band top lies 0.42 eV below r²SCAN's, and its conduction-band bottom 0.24 eV above r²SCAN's, whose gap is 0.29 eV with the supercell's settings. Unless it is said below, a deep level stays put while those edges move, so its depth changes by that edge's shift.", "The level (+1/0) isn't given: a further electron may well be held like the one before it, but this method can't show how deeply. It isn't known whether the defect can turn negative.", "At a charge of +1, with two unpaired electrons and 68% of the atoms' spin on four Ti, it has 4 S at 2.23 to 2.30 Å and 2 Cu at 2.69 Å, where Cu had 4 S at 2.24 to 2.41 Å and 2 Cu at 2.56 Å.", "Where Ti has a partly filled d or f shell, its levels are less sure, since r²SCAN misplaces such a shell. Not every starting structure settled in the search for a distortion that traps an electron at a charge of +3, so a lower state at a charge of +2 may have been missed.", "This method gives each carrier all of its band edge's move from r²SCAN to HSE06, or none of it, though a carrier may really take a part. Carriers in a wide orbital are given all of it, which raises the calculated state by 0.8 eV at a charge of +3, and may be too much. So the energy at a charge of +3 turns on that, and isn't settled. That leaves the list of stable charges unsettled.", "These further numbers aren't settled. A state at a charge of +2 isn't counted, since a carrier is too loosely held for this method to be trusted on its energy. If it is counted, then by r²SCAN's own states, at +3, +2 and +1, (+2/+1) lies 0.05 eV above the valence-band top. A carrier in a wide orbital is counted from its band edge there, and moves with it from r²SCAN to HSE06. The energy of so spread a hole depends on the cell. At its one k-point, the perfect crystal's highest filled level lies 0.20 eV below the valence-band top.", "These numbers aren't settled, and are only for information. The charges that came out stable are +1 and 0. With the Fermi level at the valence-band top, the formation energy came out at 0.10 eV at a charge of +3 and 1.01 eV or less at 0. A bound isn't a run's energy, but that of the next charge with a weakly bound carrier added."], "on_the_method": {"known_error": "This sort of defect wasn't checked systematically, but donors' levels deeper than 0.1 eV were 0.4 eV from measured ones on average, and anion vacancies' 0.6 eV; formation energies were 0.5 eV off for Schottky and Frenkel pairs, nearly all in halides, and a like calculation of neutral oxygen vacancies was 0.8 eV off."}}, "run_times": {"this_property": ["Our DFT code, r²SCAN single point (24 atoms, 20 k-points): 12 s on 4 vCPUs (AMD EPYC).", "Our DFT code, HSE06 single point with band energies, 2 runs (24 atoms, 48 k-points): 2.6 min (bands at 1 k-point) and 3.3 min (bands at 5 k-points) on 32 vCPUs (AMD EPYC).", "Our DFT code, HSE06 single point (24 atoms, 48 k-points): 2.5 min on 32 vCPUs (AMD EPYC).", "Our DFT code, r²SCAN single point with band energies (24 atoms, 48 k-points, bands at 4 k-points): 13 s on 4 vCPUs (AMD EPYC).", "Our DFT code, r²SCAN DFPT permittivity and Born charges with their ground state (24 atoms, 24 k-points): 6.5 min on 16 vCPUs (AMD EPYC).", "Our DFT code, r²SCAN DFPT Γ-point phonons with their ground state (24 atoms, 24 k-points): 51 min on 16 vCPUs (AMD EPYC).", "pydefect, finite-size charge corrections, 14 runs: 2 to 4 s each on 4 vCPUs (AMD EPYC), summing to 43 s.", "Its runs, timed or not, include those on the perfect crystal, and any on an element, but not those behind its hull of competing phases."]}}